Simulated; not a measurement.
{"formula": "Ba2GaHP4O14", "space_group": "P-1", "property": "band gap", "method": {"name": "HSE06, without phonons or spin–orbit coupling, but for the values that name the coupling", "program": "dft"}, "notes": ["Coordinates of k are in the reciprocal axes of the conventional cell."], "structure": {"cell": {"a": 4.796, "b": 7.635, "c": 8.546, "alpha": 107.99, "beta": 97.06, "gamma": 106.26}, "sites": [["Ba", "2i", 0.1582, 0.4728, 0.7411], ["Ga", "1a", 0, 0, 0], ["H", "1b", 0, 0, 0.5], ["P", "2i", 0.3757, 0.1698, 0.375], ["P", "2i", 0.4491, 0.8165, 0.1383], ["O", "2i", 0.1546, 0.1482, 0.4888], ["O", "2i", 0.2235, 0.1316, 0.8682], ["O", "2i", 0.2552, 0.2031, 0.2158], ["O", "2i", 0.2559, 0.8387, 0.9945], ["O", "2i", 0.3317, 0.671, 0.5304], ["O", "2i", 0.3357, 0.6119, 0.1401], ["O", "2i", 0.4176, 0.9586, 0.3131]], "relaxed_in": "r²SCAN", "starting_structure": "a measured one from the Crystallography Open Database"}, "values": {"band_gap_eV": 7.31, "gap_type": "indirect", "valence_top_at": "zone-boundary point k = (0, 0.5, −0.5)", "conduction_bottom_at": "Γ", "least_direct_gap_eV": 7.48, "least_direct_gap_at": "Γ", "band_gap_with_spin_orbit_eV": 7.31}, "ground_state": {"method": "r²SCAN", "program": "dft", "energy_above_hull_meV_per_atom": 0, "band_gap_eV": 6.16, "magnetic_order": "none"}, "notes_on_the_results": {"notes": ["Spin–orbit coupling doesn't change the gap in r²SCAN on this structure, and so is taken not to change HSE06's."], "on_the_method": {"known_error": "In our tests on 19 crystals other than halides to which it gave over 6 eV, HSE06 missed the measured gap, mostly an edge of absorption, by 0.65 eV on average, and was usually too narrow."}}, "run_times": {"this_property": ["HSE06 single point with band energies (22 atoms, 24 k-points, bands at 4 k-points): 25 s on 16 vCPUs (AMD EPYC).", "r²SCAN+SOC single point with band energies (22 atoms, 40 k-points, with a search for the band edges over many further k-points): 22 s on 16 vCPUs (AMD EPYC).", "Together these used 13 vCPU-minutes.", "Of these, the runs added for a study of the band edges with spin–orbit coupling (methods run: r²SCAN+SOC) used 5.9 vCPU-minutes.", "A calculation may also rest on runs that weren't added for it."]}}